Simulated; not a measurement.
{"property": "XPS core-level shifts at a defect", "host": "germanium", "formula": "Ge", "space_group": "Fd-3m", "defect": "S on a site of Ge next to an interstitial H", "symbol": "S_Ge–H_i(+1)", "charge": 1, "series": ["Core-level shifts of S in germanium", "Core-level shifts of the host's atoms around a guest on a site of Ge next to an interstitial H in germanium"], "method": "Every value is calculated by DFT, and not measured, in the plane-wave PAW program VASP 6.6.1. The cell has 216 sites, on the measured lattice (at 298 K, doi:10.1107/S0021889875010965), with one mean-value k-point, a cutoff of 410 eV, a finer grid for the density than usual and the PAW files Ge_GW, H and S_GW. The Ge that gets a hole has Ge_d_GW instead, whose d shell is in the valence, both with the hole and without, but not in the relaxation or the table of atoms. The start is the lowest state of this charge in an earlier search of many sites, shapes and spins, in r²SCAN and HSE06. Its relaxation is in the meta-GGA r²SCAN, as a closed shell. That state's bonds, charges and core levels are used to choose at most three atoms, within 5.5 Å of the defect. On that structure, r²SCAN, the screened hybrid HSE06 and the GGA PBEsol give each one's binding energy as the difference of two total energies (ΔSCF), without and with a whole core hole. Its electron leaves the cell, the valence electrons relax, and the atoms and the other core electrons are held. The hole has no spin, and there is no spin–orbit coupling. Such an energy holds a constant of the PAW file, so only its shift is given, from a reference in the same supercell. Our own code aligns each cell with the perfect one by its far atoms' core levels, and takes out the potential of a charged defect's images, as Kumagai and Oba's point charges (Phys. Rev. B 89, 195205) in the crystal's calculated static permittivity. Bader charges are from critic2, with the smooth valence density summed in the whole density's basins, so they can differ from all-electron ones. The warm-ups start from neutral atoms' density, which in a charged cell draws a harmless warning from VASP's mixer (BRMIX).", "definitions": "A positive shift is to a higher binding energy. It's that between two peaks of one sample, with one Fermi level, in the limit of few defects. A defect that moves the Fermi level also moves all the peaks together, which isn't counted. A charged defect's own potential is counted, with no screening by free carriers or by a nearby defect of the other sign. The initial-state part is from the Kohn–Sham core level in the ground state, and the screening part is the rest, which is negative where the electrons screen the hole better than at the reference. The final state is the one that an SCF with a closed shell reached, and there are no satellites, widths or intensities. Few atoms lie beside a dilute defect, so a shift doesn't show that its peak could be seen. A small v is a vacancy.", "lab_check": "This method missed its lab check, whose mark was a mean miss of 25%. On 36 shifts of a host's atom with one or two known bonds changed, r²SCAN's mean miss was 0.63 eV, or 56% of the measured shifts' mean size (59% in HSE06 and 52% in PBEsol). Of the 34 that were measured at 0.3 eV or more, it gave 33 the right sign and 1 almost no shift, but it gave the smaller shift of Si–H in silicon the wrong sign. All are lines of O, C, Si, Ge or As, so no metal's line was checked, and none was measured at a lone defect in a bulk crystal. They are of the same bond at a surface, at an interface or in a film, where its strain, screening and charge differ. Our shift was too large in 13 of the 14 where our defect was charged (mostly O–H), and too small in 15 of the 22 where it was neutral. On 6 shifts between two forms of a guest, mostly in heavily doped or implanted samples, r²SCAN's mean miss was 2.55 eV (89%), with every sign right. Most of that miss is from two shifts in SiO₂ between forms of opposite charge, which it made about 2.5 times too large.", "known_error": "In our tests in r²SCAN, a cell about twice as large moved 35 shifts at 16 charged defects by a mean 0.02 eV (1.5% of their mean size) and at most 0.08, and 12 shifts at 6 neutral ones by a mean 0.04 eV (6%) and at most 0.15, at a deep defect in silicon. A cutoff of 600 eV with harder PAW files for the light elements moved 20 shifts by a mean 0.01 eV (0.7%). Like atoms' core levels in the perfect cells differ by up to 0.04 eV, and mostly by under 0.01, so a shift of under 0.1 eV means little. Searching 61 defects again, with three times the random moves, found a lower state at 7 of their 183 stable charges (4%).", "notes": ["H has no core level.", "With one k-point, atoms that should be alike beside a deep defect in silicon can differ in their places and shifts, and the most shifted of them is the one given. This host's narrow gap probably gives it the same error.", "In our tests on a few gas molecules, the frozen core of this PAW file for S made S 2p shifts about 6% larger than all-electron ΔSCF's in PySCF."], "lines": [{"line": "S 2p", "atom": "S2", "which": "the defect's own S", "neighbours_in_r²SCAN": "3 Ge at 2.39 Å", "Bader_charge_in_r²SCAN_e": -0.79, "against": "the line of S_Ge(0) in the same crystal", "note": "With the hole the lowest empty level lies only 0.16 eV in PBEsol above the highest filled one, at this k-point, and the far atoms feel only part of the charge that they do of a hole in the perfect crystal (66% in PBEsol). So some charge may have fallen towards that hole, or another final state may lie close by, and this shift is less sure. With the hole in the reference the lowest empty level lies only 0.03 eV in PBEsol above the highest filled one, at this k-point. So some charge may have fallen towards that hole, or another final state may lie close by, and this shift is less sure.", "shift_eV": {"r²SCAN": 0.21, "HSE06": 0.23, "PBEsol": 0.17}, "agreement_between_methods": "The three methods agree on the sign. They span 0.06 eV, or 30% of their mean size.", "parts_in_r²SCAN_eV": {"initial_state": 0.14, "screening": 0.07}, "alignment_and_images_included_in_r²SCAN_eV": 0.15, "reference_sites_in_r²SCAN": [{"neighbours": "3 Ge at 2.38 Å", "Bader_charge_e": -0.79}]}, {"line": "Ge 2p", "atom": "Ge4", "which": "the Ge whose bonds the defect changes most, or one of several such, which is on or near a site of its own, 2.4 Å from the nearest part of the defect", "neighbours_in_r²SCAN": "1 S at 2.39 Å and 3 Ge at 2.43 to 2.47 Å", "Bader_charge_in_r²SCAN_e": 0.26, "against": "the line of Ge in the perfect crystal", "note": "With the hole the lowest empty level lies only 0.19 eV in r²SCAN and 0.11 eV in PBEsol above the highest filled one, at this k-point, and the far atoms feel only part of the charge that they do of a hole in the perfect crystal (60% in PBEsol). So some charge may have fallen towards that hole, or another final state may lie close by, and this shift is less sure.", "shift_eV": {"r²SCAN": 0.73, "HSE06": 0.81, "PBEsol": 0.6}, "agreement_between_methods": "The three methods agree on the sign. They span 0.21 eV, or 29% of their mean size.", "parts_in_r²SCAN_eV": {"initial_state": 0.72, "screening": 0.01}, "alignment_and_images_included_in_r²SCAN_eV": 0.15, "reference_sites_in_r²SCAN": [{"neighbours": "4 Ge at 2.45 Å", "Bader_charge_e": 0.0}]}, {"line": "Ge 2p", "atom": "Ge3", "which": "of the Ge at and around the defect, the one with the largest negative initial-state shift, which is on or near a site of its own, 1.5 Å from the nearest part of the defect", "neighbours_in_r²SCAN": "1 H at 1.53 Å and 3 Ge at 2.42 Å", "Bader_charge_in_r²SCAN_e": 0.24, "against": "the line of Ge in the perfect crystal", "shift_eV": {"r²SCAN": -0.02, "HSE06": -0.04, "PBEsol": -0.04}, "agreement_between_methods": "The three methods agree that it's within 0.1 eV of zero. They span 0.02 eV.", "parts_in_r²SCAN_eV": {"initial_state": -0.13, "screening": 0.11}, "alignment_and_images_included_in_r²SCAN_eV": 0.15, "reference_sites_in_r²SCAN": [{"neighbours": "4 Ge at 2.45 Å", "Bader_charge_e": 0.0}]}], "structure_in_r²SCAN": {"shape": "One H lies between the sites, with 1 Ge at 1.53 Å. One S lies between the sites, with 1 H at 2.19 Å and 3 Ge at 2.39 Å. Those two atoms are 2.19 Å apart.", "largest_force_eV_per_Å": 0.02, "triplet_above_the_closed_shell_at_this_structure_and_k_point_eV": 0.65, "references": {"S_Ge(0)": "One S lies between the sites, with 3 Ge at 2.38 Å. A 4-fold site of Ge is empty, 1.08 Å from the S."}, "primitive_cell_Å": ["0.0000 2.8289 -2.8289", "-2.8285 -2.8288 0.0000", "0.0000 2.8289 2.8289"], "supercell_matrix": [[3, 6, 3], [3, 0, 3], [3, 0, -3]], "nearest_image_Å": 17}, "run_times": ["r²SCAN relaxation in VASP, with core levels and a triplet's single point, 2 runs (216 to 217 atoms): 1,006 to 1,543 s each on 16 vCPUs (AMD EPYC).", "r²SCAN relaxation of the perfect cell in VASP, with core levels (216 atoms): 403 s on 16 vCPUs (AMD EPYC).", "r²SCAN single point in VASP, and its Bader charges in critic2, 3 runs (216 to 217 atoms): 734 to 989 s each on 16 vCPUs (AMD EPYC, Intel Xeon).", "r²SCAN single points without a core hole and with each, in VASP, from a semilocal warm-up, 5 runs (216 to 217 atoms): 782 to 1,388 s each on 16 vCPUs (AMD EPYC).", "HSE06 single point without a core hole, in VASP, from a semilocal warm-up, 6 runs (216 to 217 atoms): 1,335 to 2,554 s each on 16 vCPUs (AMD EPYC, Intel Xeon).", "HSE06 single point with a core hole, in VASP, from a semilocal warm-up, 5 runs (216 to 217 atoms): 1,590 to 3,116 s each on 16 vCPUs (AMD EPYC).", "PBEsol single points without a core hole and with each, in VASP, from a semilocal warm-up, 5 runs (216 to 217 atoms): 347 to 636 s each on 16 vCPUs (AMD EPYC).", "PBEsol single point without a core hole, in VASP, from a semilocal warm-up (216 atoms): 180 s on 16 vCPUs (AMD EPYC)."]}